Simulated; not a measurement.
{"formula": "Mg2ZrS4", "space_group": "P4_122", "property": "orbital make-up of the electronic states", "method": {"name": "r²SCAN, with Löwdin's projections of the states", "program": "our DFT code", "known_error": "In our tests on 61 crystals, our DFT code and VASP agreed within 0.05 eV on a centre and 1 point on a share nine times in ten, but another choice of orbitals often changes a share by 10 to 60% of itself, and typically moves a centre by 0.1 eV, or by 0.3 for an early metal's d and 0.7 for a metal's p."}, "notes": ["Our DFT code projects the states on free atoms' orbitals, made orthogonal by Löwdin's method, and our own script averages over energy, so counts and shares are approximate.", "A shell's centre is the mean energy of the middle 80% of its filled states, over all its element's atoms, and its marks are the means around their 10% and 90% points. Its count includes its share of the bonds, so a formally empty shell has one too.", "Energies are from the valence-band top, and states are counted down to −17 eV. A shell may have gaps between its marks, so its centre is a mean and needn't be a level. Weight in a distant band can pull a mark far out, and the centre too.", "The shares of the highest filled and the lowest empty state are means over any states that are degenerate with them. Those within 0.3 eV can differ, since a flatter band nearby can outweigh that state.", "The rest of the states lies in shells that aren't named, such as most elements' outer s, or in no orbital, as between the atoms. Most metals' empty p shells aren't projected on, so their neighbours' counts and shares take in part of that weight.", "The remaining notes are on the crystal's structure and ground state.", "The gap in r²SCAN is typically 20 to 30% too narrow, by our tests."], "structure": {"cell": {"a": 7.562, "c": 10.611}, "sites": [["Mg", "4a", 0, 0.2461, 0], ["Mg", "4c", 0.2494, 0.2494, 0.375], ["Zr", "4b", 0.5, 0.2359, 0], ["S", "8d", 0.0158, 0.2516, 0.7555], ["S", "8d", 0.2552, 0.4844, 0.9919]], "relaxed_in": "r²SCAN", "starting_structure": "a calculated one from the Alexandria database"}, "values": {"filled_shells": {"Zr 4d": {"electrons_per_atom": 2.5, "centre_eV": null, "lower_mark_eV": null, "upper_mark_eV": -1.2}, "S 3p": {"electrons_per_atom": 5.1, "centre_eV": -1.87, "lower_mark_eV": -3.5, "upper_mark_eV": -0.5}}, "shares_within_0.3_eV_of_the_valence_band_top_percent": {"S 3p": 96, "Zr 4d": 1, "the rest": 2}, "shares_within_0.3_eV_of_the_conduction_band_bottom_percent": {"Zr 4d": 73, "S 3p": 9, "the rest": 19}, "shares_of_the_highest_filled_state_percent": {"S 3p": 98, "the rest": 2}, "shares_of_the_lowest_empty_state_percent": {"Zr 4d": 72, "S 3p": 6, "the rest": 22}}, "ground_state": {"method": "r²SCAN", "program": "our DFT code", "energy_above_hull_meV_per_atom": 22, "magnetic_order": "none"}, "notes_on_the_results": {"notes": ["Part of Zr 4d lies far down, among the s bands, which pull its lower mark down to −9.9 eV, and can pull its centre too, which comes out at −3.13 eV, so neither is given as a value."]}, "run_times": {"this_property": ["Our DFT code, r²SCAN single point with density of states (28 atoms, 48 k-points, 384-point k-mesh for the density of states): 94 s on 16 vCPUs (AMD EPYC)."]}}